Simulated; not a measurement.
{"formula": "Ba5OSe4", "space_group": "I4", "property": "Raman spectrum", "method": {"name": "harmonic modes at Γ, from force constants by displacements in r²SCAN+rVV10, and Born charges and Raman tensors by perturbation theory in r²SCAN, with Placzek's formula for a powder's areas at 532 nm and 300 K, off resonance", "program": "The DFT code, with our own scripts for the modes, their symmetries and their areas", "known_error": "In our tests on 40 insulators, half of 110 measured Raman lines were met within 1.4%, and nine in ten within 7%; the line of largest area was the one that is measured strongest in 8 of 10 crystals (whose spectra we took from memory), and no efficiency was set against a measured one."}, "notes": ["Strongest means of largest area. Widths aren't calculated, and a narrow line may stand taller.", "Only a few kinds of bond are examined in naming a mode's motion, so it may also stretch others.", "Stability away from Γ wasn't calculated.", "The remaining notes are on the crystal's structure and ground state.", "The gap in r²SCAN+rVV10 is typically 20 to 30% too narrow, by our tests."], "caution": "Some of these results are doubtful; see the notes after them.", "values": {"lines_allowed_by_symmetry": 20, "strongest_line_cm-1": 82, "strongest_line_percent_of_area": 33, "strongest_line_efficiency_1e-9_per_cm_per_sr": 76, "total_efficiency_1e-9_per_cm_per_sr": 230, "lines": [{"frequency_cm-1": 41, "symmetry": "B", "area_percent_of_strongest": null, "kinetic_energy_and_motion": "Ba 98%"}, {"frequency_cm-1": 42, "symmetry": "E", "area_percent_of_strongest": null, "kinetic_energy_and_motion": "Ba 71%, O 18%; stretches Ba–O"}, {"frequency_cm-1": 63, "symmetry": "B", "area_percent_of_strongest": 2, "kinetic_energy_and_motion": "Ba 66%, Se 34%"}, {"frequency_cm-1": 67, "symmetry": "E", "area_percent_of_strongest": 19, "kinetic_energy_and_motion": "Ba 63%, Se 37%"}, {"frequency_cm-1": 79, "symmetry": "A", "area_percent_of_strongest": 23, "kinetic_energy_and_motion": "Ba 92%"}, {"frequency_cm-1": 82, "symmetry": "A", "area_percent_of_strongest": 100, "kinetic_energy_and_motion": "Ba 79%, Se 20%"}, {"frequency_cm-1": 93, "symmetry": "E", "area_percent_of_strongest": 13, "kinetic_energy_and_motion": "Ba 51%, Se 48%"}, {"frequency_cm-1": 97, "symmetry": "A", "area_percent_of_strongest": 28, "kinetic_energy_and_motion": "Ba 68%, Se 30%"}, {"frequency_cm-1": 101, "symmetry": "B", "area_percent_of_strongest": 4, "kinetic_energy_and_motion": "Ba 54%, Se 46%"}, {"frequency_cm-1": 107, "symmetry": "A", "area_percent_of_strongest": 2, "kinetic_energy_and_motion": "Se 74%, Ba 26%"}, {"frequency_cm-1": 114, "symmetry": "E", "area_percent_of_strongest": 3, "kinetic_energy_and_motion": "Ba 61%, Se 35%"}, {"frequency_cm-1": 118, "symmetry": "B", "area_percent_of_strongest": "<1", "kinetic_energy_and_motion": "Se 90%"}, {"frequency_cm-1": 119, "symmetry": "A", "area_percent_of_strongest": 2, "kinetic_energy_and_motion": "Ba 55%, Se 45%"}, {"frequency_cm-1": 123, "symmetry": "E", "area_percent_of_strongest": 5, "kinetic_energy_and_motion": "Se 61%, Ba 38%"}, {"frequency_cm-1": 123, "symmetry": "B", "area_percent_of_strongest": 2, "kinetic_energy_and_motion": "Se 65%, Ba 35%"}, {"frequency_cm-1": 142, "symmetry": "B", "area_percent_of_strongest": 6, "kinetic_energy_and_motion": "Se 64%, Ba 36%"}, {"frequency_cm-1": 144, "symmetry": "E", "area_percent_of_strongest": 12, "kinetic_energy_and_motion": "Se 60%, Ba 29%"}, {"frequency_cm-1": 146, "symmetry": "A", "area_percent_of_strongest": 8, "kinetic_energy_and_motion": "Se 92%"}, {"frequency_cm-1": 172, "symmetry": "E", "area_percent_of_strongest": 30, "kinetic_energy_and_motion": "O 64%, Ba 20%, Se 17%; stretches Ba–O"}, {"frequency_cm-1": 267, "symmetry": "A", "area_percent_of_strongest": 40, "kinetic_energy_and_motion": "O 95%; stretches Ba–O"}], "optical_modes_by_where_symmetry_allows_them": {"Raman": "6B", "Raman and infrared": "7A + 7E"}, "mean_electronic_permittivity": 4.71}, "structure": {"cell": {"a": 10.071, "c": 6.557}, "sites": [["Ba", "2a", 0, 0, 0], ["Ba", "8c", 0.0894, 0.2741, 0.4414], ["O", "2a", 0, 0, 0.3828], ["Se", "8c", 0.093, 0.3008, 0.9374]], "relaxed_in": "r²SCAN+rVV10", "starting_structure": "a calculated one from the Alexandria database"}, "ground_state": {"method": "r²SCAN+rVV10", "program": "dft", "energy_above_hull_meV_per_atom": 85, "magnetic_order": "none"}, "notes_on_the_results": {"notes": ["Its lines under 50 cm⁻¹ aren't counted among the strongest, in the shares or in the efficiencies. They lie close to the laser's own line, and their areas go nearly as the inverse square of an unsure frequency. As calculated, and in percent of the strongest line above 50 cm⁻¹, those areas are 16 at 41 and 193 at 42 cm⁻¹.", "In the vibration at 82 cm⁻¹, with the largest move of an atom taken as 0.1 Å, the first-order changes of length include −0.03 to +0.06 Å for Ba–O (2.51 to 2.93 Å long, and changing most at 2.51) and −0.01 to +0.03 Å for Ba–Se (3.20 to 3.40 Å long, and changing most at 3.20).", "For the three strongest lines above 50 cm⁻¹, the sites with at least 15% of the kinetic energy are: Ba2 (47%), Ba1 (33%) and Se (20%) in the A line at 82 cm⁻¹; O (95%) in the A line at 267 cm⁻¹; O (64%) and Se (17%) in the E line at 172 cm⁻¹. An element's sites are numbered in the structure's order.", "With a least direct gap of only 2.53 eV in r²SCAN+rVV10, the Raman strengths are rough, and in our test a gap of 1.2 eV gave ZnO the wrong strongest line. They grow fast as a gap narrows, so any error in the gap shows in them, and a laser of 2.33 eV that is near the real gap, or above it, gives other strengths, by resonance.", "Polar modes are given at their transverse frequencies, with only the Raman area that is scattered within about 15 cm⁻¹ of those. Their longitudinal and oblique waves scatter at other frequencies, up to 301 cm⁻¹, and are left out of the lines, the total and the shares."]}, "run_times": {"this_property": ["r²SCAN+rVV10 finite-difference Γ-point phonons with their ground state (10 atoms, 45 k-points): 1.8 min on 16 vCPUs (Intel Xeon).", "r²SCAN DFPT permittivity and Born charges with their ground state (10 atoms, 45 k-points, further k-points of its own for the field's response): 29 s on 16 vCPUs (AMD EPYC).", "r²SCAN DFPT Raman tensors and χ⁽²⁾ with their ground state (10 atoms, 4×4×4 k-mesh, further k-points of its own for the field's response): 6.4 min on 16 vCPUs (Intel Xeon).", "Together these used 2.3 vCPU-hours."]}}